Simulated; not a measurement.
{"formula": "LaRu3Si2", "space_group": "P6/mmm", "property": "vacancy", "of": {"defect": "La vacancy", "charge": 0}, "method": {"name": "r²SCAN supercell, relaxed in a fixed cell", "program": "dft", "known_error": "In 25 pure metals the vacancy's energy was 0.3 eV from the measured one on average and up to 1.1 eV off; no alloy or metallic compound was checked, and of magnetic compounds only two oxides, whose O vacancies were 0.3 and 0.9 eV too high."}, "notes": ["It is in a supercell of 54 atoms that repeats every 9.8 Å.", "In the compound the chemical potential of La is at most its element's, and wherever it is lower, the vacancy costs less by as much."], "values": {"formation_energy_with_its_atom_put_in_its_element_eV": 4.67, "the_same_with_no_atom_moved_eV": 5.31, "element_as": "double hcp La (space group P6_3/mmc)", "change_of_net_moment_muB": 0.0}, "structure": {"cell": {"a": 5.936, "c": 3.277}, "sites": [["La", "1a", 0, 0, 0], ["Ru", "3g", 0.5, 0, 0.5], ["Si", "2c", "1/3", "2/3", 0]], "relaxed_in": "r²SCAN", "starting_structure": "a calculated one from the Materials Project"}, "ground_state": {"method": "r²SCAN", "program": "dft", "energy_above_hull_meV_per_atom": 94, "magnetic_order": "none"}, "notes_on_the_results": {"notes": ["Relaxing moves the nearest atoms: 2 La by 0.36 Å inwards; 12 Ru by 0.06 Å outwards; 6 Si by 0.02 Å inwards.", "A learned potential (PET-OMat) gave DFT its first guess, and found no other low minimum by pushing the atoms around this vacancy. From the undistorted crystal, DFT reached the same energy."]}, "run_times": {"this_property": ["The learned potential PET-OMat, relaxations of a supercell with a vacancy (53 atoms, 1 defect position): 26 s on 16 vCPUs (Intel Xeon).", "r²SCAN relaxation in a fixed cell, 3 runs (3×3×3 k-mesh): from 25 s (53 atoms, 6 steps) to 30 s (54 atoms, 4 steps) on 16 vCPUs (Intel Xeon), summing to 84 s.", "r²SCAN single point, 6 runs (53 atoms): from 17 s (3×3×3 k-mesh) to 91 s (6×6×6 k-mesh) on 16 vCPUs, summing to 5.3 min.", "r²SCAN single point, 2 runs (6 atoms): 6 s (243 k-points) and 16 s (1,944 k-points) on 4 vCPUs (Intel Xeon).", "Together these used 1.9 vCPU-hours.", "Its runs, timed or not, include those on the perfect crystal, but not any shared ones behind its element's energy."]}}